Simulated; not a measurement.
{"formula": "BaAuSF", "space_group": "Cmme", "property": "large polarons", "method": {"name": "r²SCAN, by Fröhlich's model and Feynman's solution of it, from the band masses, the Born charges and the vibrations at Γ", "program": "dft", "known_error": "In our tests on six simple semiconductors and halides, the electrons' coupling lay within 20% of the value that follows from measurements in five (listed by Devreese, arXiv:cond-mat/0004497) and was half of it in CuCl (whose measured phonon we took from memory), and holes, edges of d or f bands and compounds of Pb, Bi or Po weren't tested."}, "notes": ["Spin–orbit coupling is left out. Where an edge is made of the levels of Au, other than s levels, it can change that carrier's mass severalfold, and the other values change with the mass.", "Masses are in electron masses, at the polar phonons' energy from each band edge, and α is the Fröhlich coupling. The model leaves out short-range forces, which can trap a carrier whatever its α.", "Here k is in the reciprocal vectors of the cell that is given.", "The remaining notes are on the crystal's structure and ground state.", "In our tests on compounds of Rh, Ir, Pd, Pt or Au with oxygen or a halogen, the gap in r²SCAN was typically 30 to 50% narrower than HSE06's, which may itself be too wide.", "With spin–orbit coupling a gap in r²SCAN is usually too narrow, so it needn't be nearer the real one than the gap without."], "structure": {"cell": {"a": 6.247, "b": 6.217, "c": 9.185}, "sites": [["Ba", "4g", 0, 0.25, 0.3389], ["Au", "4e", 0.25, 0.25, 0], ["S", "4g", 0, 0.25, 0.8078], ["F", "4b", 0.25, 0, 0.5]], "relaxed_in": "r²SCAN", "starting_structure": "a guess, made by putting other elements into another crystal's structure, and relaxing or resizing it with learned potentials"}, "values": {"electron_frohlich_coupling": 2.2, "electron_polaron_binding_meV": 61, "electron_polaron_mass_m_e": 0.97, "hole_frohlich_coupling": 2.03, "hole_polaron_binding_meV": 56, "hole_polaron_mass_m_e": 0.75, "mean_longitudinal_polar_phonon_meV": 26}, "ground_state": {"method": "r²SCAN", "program": "dft", "energy_above_hull_meV_per_atom": 0, "magnetic_order": "none"}, "notes_on_the_results": {"notes": ["ε∞ is 5.06 and ε₀ is 10.9, and 1/ε∞ − 1/ε₀, as a mean over directions, is 0.107. The longitudinal polar modes that screen most lie between 10 and 40 meV. One mean stands for them only roughly.", "Electrons, at Γ: the conductivity mass is 0.55, and α uses ⟨√m⟩² = 0.70. Summed over the polar modes, α is 2.20, and with a mean phonon of 27 meV the length √(ħ/2mω) is 14.3 Å. The polaron is bound by 60.5 meV, and its mass is 0.97. With the band's anisotropy, the coupling is taken to add to the polaron's mass as α = 2.77 would in a round band. By direction and band, the masses run from about 0.24 to 2.0 or more, so one mass stands for them only roughly. Another valley at the zone-boundary point k = (1, 0, 0), 0.13 eV further from the gap, is left out.", "Holes, at the zone-boundary point k = (0, 0, 0.5): the conductivity mass is 0.43, and α uses ⟨√m⟩² = 0.57. Summed over the polar modes, α is 2.03, and with a mean phonon of 27 meV the length √(ħ/2mω) is 15.7 Å. The polaron is bound by 56.4 meV, and its mass is 0.75. With the band's anisotropy, the coupling is taken to add to the polaron's mass as α = 2.76 would in a round band. By direction and band, the masses run from about 0.27 to 9.0 or more, so one mass stands for them only roughly. At Γ the valence bands are within 0.02 eV of this edge, which a parabola with that conductivity mass wouldn't be, so the holes' values are rough."]}, "run_times": {"this_property": ["r²SCAN DFPT Γ-point phonons, permittivity and Born charges with their ground state (8 atoms, 72 k-points, further k-points of its own for the field's response): 55 s on 16 vCPUs (AMD EPYC).", "r²SCAN single point with band energies, 5 runs (8 atoms, 48 k-points): from 6 s (bands at 4 k-points) to 12 s (bands at 56 k-points) on 4 vCPUs (AMD EPYC), summing to 43 s.", "Together these used 18 vCPU-minutes."]}}